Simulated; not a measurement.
{"formula": "CaZn2P2", "space_group": "P-3m1", "property": "the band gap in the modified Becke–Johnson potential, a semilocal stand-in for a hybrid", "method": {"name": "the mBJ potential, starting from the crystal as relaxed in r²SCAN", "program": "VASP 6.6.1", "run_in": "mBJ", "in_general": "Tran and Blaha's potential (2009) is made for gaps. It is self-consistent on the ground state's structure and magnetic order, without spin–orbit coupling. In our tests against measured gaps, it erred by 0.2 eV without bias for 29 common s–p semiconductors, where r²SCAN was 0.55 too low. mBJ averaged 0.7 too low for wide-gap insulators, 0.4 for empty d shells and 1.3 for copper(I). Open d shells can be far off. VASP gives the potential and its levels, and our own scripts find the band edges.", "caveats": ["The authors of mBJ fitted its two parameters to the measured band gaps of 23 solids, and this crystal may have been among them."]}, "structure": {"cell": {"a": 4.013, "c": 6.812}, "sites": [["Ca", "1a", 0, 0, 0], ["Zn", "2d", "1/3", "2/3", 0.3668], ["P", "2d", "1/3", "2/3", 0.7367]], "relaxed_in": "r²SCAN", "starting_structure": "a measured one from the Crystallography Open Database"}, "values": {"band_gap_in_mBJ_in_eV": 1.4, "excess_of_the_least_direct_gap_over_the_band_gap_in_mBJ_in_eV": 0.53}, "notes_on_the_results": {"notes": ["Band gap in mBJ, by VASP, on the structure that r²SCAN gave: 1.40 eV, indirect, from Γ to M. The least direct gap is 1.93 eV, at Γ.", "The potential's strength c, which follows from the cell's mean of |∇ρ|/ρ, is 1.21. Becke and Johnson's own potential has c = 1.", "Band gap in r²SCAN itself, by our DFT code in the ground state: 1.12 eV, indirect, from Γ to M."]}, "run_times": {"this_calculation": ["VASP, mBJ ground state and band-edge search (5 atoms, 144 k-points): 66 s on 16 vCPUs (AMD EPYC)."]}}